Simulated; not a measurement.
{"formula": "Ru4Rh3Pt2", "space_group": "C2/m", "property": "Bader charges", "method": {"name": "r²SCAN, with Bader's analysis of the density", "program": "our DFT code", "known_error": "In our tests on over 100 crystals, our DFT code's and VASP's mean charges of an element differed by 0.01 e in the median, and by about 0.3 e at most, in perchlorates, where our DFT code's match a calculation with all the electrons."}, "notes": ["A Bader charge is not an oxidation state: in a salt it's usually smaller, and in an alloy it also counts how the atoms share the space.", "Our own script averages the atoms' charges, and gives any maximum of the density on a bond between two like atoms of a non-metal or metalloid to those atoms.", "Electrons between the atoms, as in an electride, count as an atom's unless the density has a maximum there.", "The values leave out spin–orbit coupling."], "structure": {"cell": {"a": 11.497, "b": 3.808, "c": 6.049, "beta": 108.55}, "sites": [["Ru", "4i", 0.1092, 0, 0.6746], ["Ru", "4i", 0.3311, 0, 0.0039], ["Rh", "2a", 0, 0, 0], ["Rh", "4i", 0.4502, 0, 0.6718], ["Pt", "4i", 0.2229, 0, 0.3305]], "relaxed_in": "r²SCAN", "starting_structure": "a calculated one from the Alexandria database"}, "values": {"mean_charges_e": {"Ru": 0.22, "Rh": -0.04, "Pt": -0.38}, "mean_basin_volumes_Å3": {"Ru": 13.3, "Rh": 13.7, "Pt": 15.7}}, "ground_state": {"method": "r²SCAN", "program": "our DFT code", "energy_above_hull_meV_per_atom": 33, "magnetic_order": "none"}, "run_times": {"this_property": ["Our DFT code, r²SCAN single point with Bader charges (9 atoms, 784 k-points): 17 s on 16 vCPUs (AMD EPYC)."]}}